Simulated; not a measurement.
{"formula": "Na5Ca2Fe3(PO4)6", "space_group": "P1", "property": "magnetic ground state among collinear orders", "method": {"name": "r²SCAN+U (U = 2.5 eV on Fe)", "program": "dft", "known_error": "On oxides and halides with a U in our tests, it told rightly whether a magnet has a net moment or is an antiferromagnet in 158 of 184, missed measured ordered moments by 0.3 μB on average, and gave an order to 10 of 11 that really have none. Its competing phases and elements may have used any of our builds. Put on one zero, their energies agreed within 0.13 meV per atom in nine of ten, but about one magnetic run in fifty ended in another state."}, "notes": ["The moments are spins alone, and a site's is that within a sphere whose radius is about 0.4 of its atom's shortest bond.", "A label such as Fe1 counts that element's sites, in the structure's order.", "In our tests on oxides, the gap in r²SCAN with a U missed measured ones by 0.5 eV on average, and was about as often too wide as too narrow."], "caution": "Some of these results are doubtful; see the notes after them.", "structure": {"cell": {"a": 6.467, "b": 8.693, "c": 8.999, "alpha": 91.2, "beta": 107.44, "gamma": 106.44}, "sites": [["Na", "1a", 0, 0, 0], ["Na", "1a", 0.0508, 0.7074, 0.2917], ["Na", "1a", 0.2684, 0.4687, 0.5095], ["Na", "1a", 0.509, 0.9563, 0.0363], ["Na", "1a", 0.7923, 0.4905, 0.5044], ["Ca", "1a", 0.5255, 0.2546, 0.7498], ["Ca", "1a", 0.5762, 0.8663, 0.6329], ["Fe", "1a", 0.1097, 0.5835, 0.9452], ["Fe", "1a", 0.4037, 0.3472, 0.0827], ["Fe", "1a", 0.9081, 0.0293, 0.4075], ["P", "1a", 0.0118, 0.2454, 0.7412], ["P", "1a", 0.1363, 0.8396, 0.6847], ["P", "1a", 0.4089, 0.1187, 0.3683], ["P", "1a", 0.5179, 0.6871, 0.2722], ["P", "1a", 0.6298, 0.6269, 0.8922], ["P", "1a", 0.8994, 0.3108, 0.1619], ["O", "1a", 0.053, 0.2246, 0.5821], ["O", "1a", 0.0828, 0.3701, 0.0768], ["O", "1a", 0.1068, 0.7816, 0.8422], ["O", "1a", 0.1566, 0.705, 0.5842], ["O", "1a", 0.1918, -0.0046, 0.3828], ["O", "1a", 0.2239, 0.2268, 0.8683], ["O", "1a", 0.3183, 0.7173, 0.1416], ["O", "1a", 0.3533, 0.9837, 0.7293], ["O", "1a", 0.3623, 0.1509, 0.1934], ["O", "1a", 0.4245, 0.5421, 0.9498], ["O", "1a", 0.4742, 0.2721, 0.4788], ["O", "1a", 0.4618, 0.6891, 0.4229], ["O", "1a", 0.5526, 0.5201, 0.2491], ["O", "1a", 0.5833, 0.541, 0.73], ["O", "1a", 0.5992, 0.037, 0.4123], ["O", "1a", 0.6512, 0.8059, 0.8905], ["O", "1a", 0.6625, 0.2907, 0.0359], ["O", "1a", 0.7385, 0.8165, 0.2726], ["O", "1a", 0.8022, 0.1236, 0.7598], ["O", "1a", 0.8516, 0.6075, 0.0068], ["O", "1a", 0.8912, 0.1374, 0.2045], ["O", "1a", 0.9288, 0.8944, 0.5963], ["O", "1a", 0.9483, 0.4259, 0.3037], ["O", "1a", 0.9786, 0.4147, 0.7592]], "relaxed_in": "r²SCAN+U (U = 2.5 eV on Fe)", "starting_structure": "a calculated one from the Materials Project"}, "values": {"magnetic_order": "antiferromagnetic", "kind_of_order_is_decided_in_this_method": true, "net_moment_μB_per_formula_unit": 0.0, "site_moments_μB": {"Fe1": [4.02, -4.02], "Fe2": [3.97, -3.97], "Fe3": [4.07, -4.07], "O1": [0.06, -0.06], "O3": [0.09, -0.09], "O5": [0.08, -0.08], "O6": [0.07, -0.07], "O7": [0.08, -0.08], "O9": [0.08, -0.08], "O13": [0.1, -0.1], "O15": [0.06, -0.06], "O17": [0.07, -0.07], "O18": [0.08, -0.08], "O20": [0.09, -0.09], "O21": [0.06, -0.06], "O22": [0.06, -0.06], "O24": [0.07, -0.07]}, "list_of_orders": [{"order": "spins opposed in none of the Fe1–Fe2 pairs at 3.20 Å, all at 4.98 Å, all of the Fe2–Fe3 pairs at 5.15 Å and all of the Fe1–Fe3 pairs at 5.84 Å", "energy_meV_per_magnetic_atom": -12.4}, {"order": "the ground state's order (spins opposed in all of the Fe1–Fe2 pairs at 3.20 Å, none at 4.98 Å, all of the Fe2–Fe3 pairs at 5.15 Å and none of the Fe1–Fe3 pairs at 5.84 Å)", "energy_meV_per_magnetic_atom": -12.1}, {"order": "spins opposed in none of the Fe1–Fe2 pairs at 3.20 Å, all at 4.98 Å, none of the Fe2–Fe3 pairs at 5.15 Å and all of the Fe1–Fe3 pairs at 5.84 Å", "energy_meV_per_magnetic_atom": -10.8}, {"order": "parallel spins", "energy_meV_per_magnetic_atom": 0}]}, "ground_state": {"method": "r²SCAN+U", "program": "dft", "energy_above_hull_meV_per_atom": 0}, "notes_on_the_results": {"notes": ["By their coarse meshes of k-points, the list's energies can be several meV off.", "Spins are opposed in all of the Fe1–Fe2 pairs at 3.20 Å. The spins form alternating (1 −2 0) layers, 4.0 Å apart.", "This is the lowest state found from 34 collinear starts. The list's distances and energies, per Fe, are from rougher runs with fewer k-points, on the structure relaxed from parallel spins. With the full k-points, and relaxed only where that promised a gain, this state lies 12.1 meV per Fe below parallel spins. Relaxing this order promised next to no gain, so its structure is the one to which the parallel start relaxed. The order that is lowest in the list has no final run to set against this one, so the pattern of the opposed spins is in doubt. The list leaves out further states, from −10.6 up."]}}